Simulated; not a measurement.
{"formula": "Mg2NiRh", "space_group": "P4/mmm", "property": "electric field gradients and quadrupole couplings", "method": {"name": "r²SCAN", "program": "our DFT code", "known_error": "In our tests on 74 crystals, 83 quadrupole couplings of various elements lay typically 10% from the measured ones, and within 25% four times in five, though small ones can be far off."}, "notes": ["The gradients are for atoms at rest. Vzz is the tensor's principal value of largest size. A coupling is the size of eQVzz/h, for the isotope's tabulated quadrupole moment Q (Stone, IAEA, INDC(NDS)-0833, 2021).", "The gradient at Ni is less sure than the known error says. In our repeats of gradients over 0.3 × 10²¹ V/m² that passed our other checks, our DFT code's and VASP's sizes differed by over a quarter at 17 of 48 sites of Ni and 12 of 44 of Ir, against 4% of all others."], "caution": "Some of these results are doubtful; see the notes after them.", "structure": {"cell": {"a": 4.274, "c": 3.112}, "sites": [["Mg", "2e", 0, 0.5, 0.5], ["Ni", "1a", 0, 0, 0], ["Rh", "1c", 0.5, 0.5, 0]], "relaxed_in": "r²SCAN", "starting_structure": "a calculated one from the Alexandria database"}, "values": {"sites": {"Mg": {"Vzz_1e21_V_per_m2": 0.67, "asymmetry": 0.68, "Vzz_axis": "at right angles to c", "isotope": "25Mg", "quadrupole_coupling_size_MHz": 3.24, "highest_NQR_line_MHz": 0.903}, "Ni": {"Vzz_1e21_V_per_m2": 0.99, "asymmetry": 0.0, "isotope": "61Ni", "quadrupole_coupling_size_MHz": 3.88, "highest_NQR_line_MHz": 1.94}, "Rh": {"Vzz_1e21_V_per_m2": -2.23, "asymmetry": 0.0}}}, "ground_state": {"method": "r²SCAN", "program": "our DFT code", "energy_above_hull_meV_per_atom": 25, "magnetic_order": "none"}, "notes_on_the_results": {"notes": ["At Ni and Rh, a coarser mesh of k-points may change the gradient by up to a quarter, or by 0.04 × 10²¹ V/m² where it is small."]}, "run_times": {"this_property": ["Our DFT code, r²SCAN single point with electric field gradients (4 atoms, 16,900 k-points): 15 s on 16 vCPUs (AMD EPYC).", "Our DFT code, r²SCAN single point with electric field gradients (4 atoms, 6,800 k-points): 25 s on 4 vCPUs (AMD EPYC).", "Together these used 5.7 vCPU-minutes."]}}